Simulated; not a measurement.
{"formula": "NiCoMnS3", "space_group": "P2_1/m", "property": "one free layer's structure and bands, and the energy to peel it off the crystal", "method": {"name": "r²SCAN+rVV10", "program": "dft", "known_error": "Layers with moments or a Hubbard U are all but untested against measurement, and in our tests of r²SCAN+rVV10 on others its exfoliation energies lay within the wide scatter of measurements for three crystals and 35% under the one measurement for a fourth, and of gapless layers only graphene has been compared, whose work function it put 0.3 eV too low."}, "notes": ["The layer's values leave out spin–orbit coupling.", "The free layer keeps the order of spins that it has within the crystal, though the crystal as a whole is antiferromagnetic, and no other was tried.", "r²SCAN can give a metal moments that the real one lacks, so the layer's may be false, and so may the bands that it has with them.", "The shortest contact between the crystal's layers is S–S.", "The layer was relaxed with about 14 Å of vacuum between its images, keeping its symmetry, and wasn't tested for distortions or unstable vibrations. Its cell is converged to about 0.3% by its stress, with any steps made between relaxations in fixed cells.", "The space group and the ground state are the bulk crystal's, as are the sizes of the errors in the later notes, though their warnings about the method hold for the layer too.", "The remaining notes are on the crystal's structure and ground state.", "Without a U, r²SCAN+rVV10 can turn an insulating sulfide or selenide with moments into a metal, as r²SCAN did GaV₄S₈ in our tests, though most such metals had no gap in HSE06 either.", "r²SCAN+rVV10 can give a metal moments that are too large, or that the real one lacks, and can choose the wrong order."], "caution": "Some of these results are doubtful; see the notes after them.", "values": {"exfoliation_energy_meV_per_Å2": 22.4, "exfoliation_energy_meV_per_atom": 66, "layer_band_gap_eV": 0.0, "layer_states_at_fermi_level_per_eV_per_atom": 0.24, "layer_band_overlap_eV": 0.66, "layer_work_function_eV": 5.47, "layer_magnetic_order": "ferrimagnetic", "layer_net_moment_μB_per_formula_unit": 0.3, "layer_thickness_between_outermost_nuclei_Å": 3.03, "layer_strain_when_freed_percent": {"least": -0.2, "greatest": 0.2}, "layer_spacing_in_the_crystal_Å": 5.68, "shortest_contact_between_layers_Å": 3.46}, "structure": {"free_layer": {"layer_group_in_its_standard_setting": "p2_1/m11", "cell": {"a": 3.432, "b": 10.331, "gamma": 90.0}, "columns": ["element", "x", "y", "height_Å", "moment_within_its_sphere_μB"], "atoms": [["Ni", 0.75, 0.9602, -0.819, -0.84], ["Ni", 0.25, 0.0398, 0.819, -0.84], ["Co", 0.75, 0.5888, -0.108, -1.86], ["Co", 0.25, 0.4112, 0.108, -1.86], ["Mn", 0.75, 0.2105, -0.222, 3.47], ["Mn", 0.25, 0.7895, 0.222, 3.47], ["S", 0.25, 0.0832, -1.515, -0.17], ["S", 0.75, 0.7551, -1.45, -0.14], ["S", 0.75, 0.4068, -1.323, -0.15], ["S", 0.25, 0.5932, 1.323, -0.15], ["S", 0.25, 0.2449, 1.45, -0.14], ["S", 0.75, 0.9168, 1.515, -0.17]], "relaxed_in": "r²SCAN+rVV10"}, "bulk_crystal": {"cell": {"a": 6.453, "b": 3.438, "c": 9.217, "beta": 99.8}, "sites": [["Ni", "2e", 0.0621, 0.25, 0.4173], ["Co", "2e", 0.6032, 0.25, 0.0832], ["Mn", "2e", 0.2349, 0.25, 0.7005], ["S", "2e", 0.5688, 0.25, 0.8382], ["S", "2e", 0.7314, 0.25, 0.4943], ["S", "2e", 0.937, 0.25, 0.1778]], "relaxed_in": "r²SCAN+rVV10", "starting_structure": "a calculated one from the Open Quantum Materials Database"}}, "ground_state": {"method": "r²SCAN+rVV10", "program": "dft", "energy_above_hull_meV_per_atom": 172, "magnetic_order": "antiferromagnetic", "kind_of_order_is_decided_in_this_method": false}, "notes_on_the_results": {"notes": ["The layer's bands overlap only slightly, and the method makes gaps too narrow, so the real layer may have one.", "The remaining notes are on the crystal's structure and ground state.", "The magnetic order is undecided, since the lowest states are too close to rank with confidence."]}, "run_times": {"this_property": ["r²SCAN+rVV10 single point, 12 runs (spin-polarised): from 20 s (12 atoms, 96 k-points, cell with vacuum) to 5.8 min (24 atoms, 576 k-points) on 16 vCPUs (AMD EPYC), summing to 39 min.", "r²SCAN+rVV10 relaxation in a fixed cell, 4 runs (12 atoms, 96 k-points, spin-polarised, cell with vacuum): from 27 s to 37 s (both of those: 4 steps) on 16 vCPUs (AMD EPYC), summing to 2.1 min.", "r²SCAN+rVV10 single point with band energies, 3 runs (12 atoms, 96 k-points, spin-polarised, cell with vacuum): from 32 s (bands at 30 k-points) to 47 s (bands at 137 k-points) on 16 vCPUs (AMD EPYC), summing to 1.9 min.", "Together these used 11 vCPU-hours."]}}